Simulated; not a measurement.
{"formula": "YMo2SbO9", "space_group": "C2/c", "property": "Bader charges", "method": {"name": "r²SCAN, with Bader's analysis of the density", "program": "our DFT code", "known_error": "In our tests on over 100 crystals, our DFT code's and VASP's mean charges of an element differed by 0.01 e in the median, and by about 0.3 e at most, in perchlorates, where our DFT code's match a calculation with all the electrons."}, "notes": ["Sites are numbered by element in the order of the structure's list, and are given only where an element's atoms differ by 0.05 e or more.", "A Bader charge is not an oxidation state: in a salt it's usually smaller, and in an alloy it also counts how the atoms share the space.", "Our own script averages the atoms' charges, and gives any maximum of the density on a bond between two like atoms of a non-metal or metalloid to those atoms.", "The values leave out spin–orbit coupling.", "The remaining notes are on the crystal's structure and ground state.", "In a wide-gap oxide of Ti, V, Nb, Ta, Mo or W, the gap in r²SCAN is typically 0 to 15% below the measured edge of absorption, by our tests."], "values": {"mean_charges_e": {"Y": 2.37, "Mo": 2.75, "Sb": 2.02, "O": -1.1}, "charges_of_unlike_sites_e": {"O1": -1.31, "O2": -1.0, "O3": -1.07, "O4": -1.01, "O5": -1.07, "O6": -1.04, "O7": -1.06, "O8": -1.16, "O9": -1.16}, "mean_basin_volumes_Å3": {"Y": 12.2, "Mo": 11.0, "Sb": 22.5, "O": 16.1}}, "structure": {"cell": {"a": 12.914, "b": 14.119, "c": 10.712, "beta": 123.86}, "sites": [["Y", "4e", 0, 0.1258, 0.25], ["Y", "4e", 0, 0.6714, 0.25], ["Mo", "8f", 0.1533, 0.1067, 0.0267], ["Mo", "8f", 0.2464, 0.1879, 0.6957], ["Sb", "8f", 0.135, 0.4822, 0.5343], ["O", "8f", 0.0182, 0.4416, 0.6011], ["O", "8f", 0.0806, 0.0147, 0.899], ["O", "8f", 0.0831, 0.2141, 0.9341], ["O", "8f", 0.1176, 0.263, 0.2729], ["O", "8f", 0.1343, 0.0883, 0.176], ["O", "8f", 0.1402, 0.1648, 0.5046], ["O", "8f", 0.1791, 0.269, 0.7549], ["O", "8f", 0.1876, 0.4085, 0.9231], ["O", "8f", 0.2133, 0.4232, 0.2013]], "relaxed_in": "r²SCAN", "starting_structure": "a calculated one from the Materials Project"}, "ground_state": {"method": "r²SCAN", "program": "our DFT code", "energy_above_hull_meV_per_atom": 0, "magnetic_order": "none"}, "run_times": {"this_property": ["Our DFT code, r²SCAN single point with Bader charges (52 atoms, 48 k-points): 51 s on 16 vCPUs (AMD EPYC)."]}}